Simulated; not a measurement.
{"formula": "C11H10CuN4O5", "space_group": "P-1", "property": "Bader charges", "method": {"name": "r²SCAN+rVV10, with Bader's analysis of the density", "program": "our DFT code", "known_error": "In our tests on over 100 crystals, our DFT code's and VASP's mean charges of an element differed by 0.01 e in the median, and by about 0.3 e at most, in perchlorates, where our DFT code's match a calculation with all the electrons."}, "notes": ["Sites are numbered by element in the order of the structure's list, and are given only where an element's atoms differ by 0.05 e or more.", "A Bader charge is not an oxidation state: in a salt it's usually smaller, and in an alloy it also counts how the atoms share the space.", "Our own script averages the atoms' charges, and gives any maximum of the density on a bond between two like atoms of a non-metal or metalloid to those atoms.", "The remaining notes are on the crystal's structure and ground state.", "r²SCAN binds monovalent Cu in oxides too weakly against divalent Cu and the metal, by about 0.1 eV for each Cu atom in our test against measurement. So it makes Cu₂O unstable against CuO and Cu, though the real one is stable.", "Without a U, the gap in r²SCAN+rVV10 of a compound with moments on an open d shell can be several times too narrow.", "r²SCAN+rVV10 can choose the wrong magnetic order, or give one to a crystal that really has none."], "caution": "The crystal's structure or ground state is in some doubt; see the notes after the results.", "values": {"mean_charges_e": {"Cu": 1.19, "C": 0.66, "O": -1.24, "N": -1.32, "H": 0.3}, "charges_of_unlike_sites_e": {"C1": 0.53, "C2": 0.01, "C3": 1.76, "C4": 0.51, "C5": 0.53, "C6": 1.77, "C7": -0.01, "C8": 0.01, "C9": -0.02, "C10": 1.65, "C11": 0.58, "H1": 0.12, "H2": 0.12, "H3": 0.62, "H4": 0.13, "H5": 0.61, "H6": 0.09, "H7": 0.51, "H8": 0.16, "H9": 0.09, "H10": 0.51}, "mean_basin_volumes_Å3": {"Cu": 10.6, "C": 8.3, "O": 16.4, "N": 14.0, "H": 4.3}}, "structure": {"cell": {"a": 7.25, "b": 7.845, "c": 11.407, "alpha": 80.35, "beta": 88.65, "gamma": 63.17}, "sites": [["Cu", "2i", 0.084, 0.1346, 0.2708], ["C", "2i", 0.0049, 0.8635, 0.1789], ["C", "2i", 0.1006, 0.2411, 0.8373], ["C", "2i", 0.1758, 0.8774, 0.1074], ["C", "2i", 0.1864, 0.3717, 0.3891], ["C", "2i", 0.1866, 0.0232, 0.6591], ["C", "2i", 0.2104, 0.8922, 0.5709], ["C", "2i", 0.2557, 0.2321, 0.7604], ["C", "2i", 0.2657, 0.4925, 0.4136], ["C", "2i", 0.2995, 0.1241, 0.6691], ["C", "2i", 0.3643, 0.3232, 0.2172], ["C", "2i", 0.4052, 0.5149, 0.3352], ["O", "2i", 0.1031, 0.7978, 0.5927], ["O", "2i", 0.162, 0.6144, 0.8596], ["O", "2i", 0.2396, 0.7873, 0.0239], ["O", "2i", 0.2451, 0.9867, 0.1411], ["O", "2i", 0.3239, 0.8811, 0.4875], ["N", "2i", 0.0419, 0.0314, 0.7347], ["N", "2i", 0.2317, 0.287, 0.2923], ["N", "2i", 0.4052, 0.2502, 0.117], ["N", "2i", 0.4573, 0.4309, 0.2398], ["H", "2i", 0.0643, 0.3279, 0.9069], ["H", "2i", 0.0826, 0.338, 0.4469], ["H", "2i", 0.1672, 0.6641, 0.9318], ["H", "2i", 0.2255, 0.5646, 0.49], ["H", "2i", 0.2966, 0.5915, 0.8269], ["H", "2i", 0.3426, 0.3094, 0.7737], ["H", "2i", 0.3574, 0.1509, 0.1045], ["H", "2i", 0.4201, 0.114, 0.6083], ["H", "2i", 0.4788, 0.6031, 0.3516], ["H", "2i", 0.5188, 0.2595, 0.0664]], "relaxed_in": "r²SCAN+rVV10", "starting_structure": "a measured one from the Crystallography Open Database"}, "ground_state": {"method": "r²SCAN+rVV10", "program": "our DFT code", "energy_above_hull_meV_per_atom": 182, "magnetic_order": "antiferromagnetic", "kind_of_order_is_decided_in_this_method": false}, "notes_on_the_results": {"notes": ["The remaining notes are on the crystal's structure and ground state.", "Its volume ends 6% smaller than in the measured structure from which it began. The calculation leaves out thermal and zero-point expansion.", "The magnetic order is undecided, since the lowest states are too close to rank with confidence.", "The gap depends on the order: in r²SCAN+rVV10 and on the same k-points, another state, with a net moment of 1.0 μB per formula unit, has a gap that is 0.05 eV narrower."]}, "run_times": {"this_property": ["Our DFT code, r²SCAN+rVV10 single point with Bader charges (62 atoms, 75 k-points, spin-polarised): 4.9 min on 16 vCPUs (Intel Xeon)."]}}